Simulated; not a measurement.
{"formula": "Na2UTe2O10", "space_group": "C2/m", "property": "relaxed structure and formation energy", "method": {"name": "r²SCAN", "program": "dft", "known_error": "On compounds of Pa to Cm in our tests, with or without rVV10, it missed over 50 measured formation enthalpies by 0.07 to 0.08 eV per atom and 147 volumes by 2.2% on average."}, "notes": ["The values with spin–orbit coupling rest on a further run, with no atom moved. All the others leave it out. With Pa to Cm we haven't tested the coupling's effect on the formation energy against measurement, and it can differ much between functionals and between programs.", "The hull is built from a list of measured and predicted phases of these elements, in the same method. Most of those were relaxed by a learned potential and then loosely by DFT, which in a few left the potential's cell as it was.", "In our tests the cohesive energies of Th to Cm missed by up to 1 eV per atom.", "A label such as O1 counts that element's sites, in the structure's order.", "The formation energy is relative to bcc Na, α-U, trigonal Te and O₂ molecules.", "Our list of phases has no other structure of this formula, so none was compared.", "Uranium has no stable isotope, so this crystal is radioactive.", "Where empty 5f levels set the gap, that in r²SCAN can be far narrower than a hybrid functional's, and we haven't tested it against measurement.", "With spin–orbit coupling a gap in r²SCAN is usually too narrow, so it needn't be nearer the real one than the gap without."], "values": {"formation_energy_eV_per_atom": -1.87, "energy_above_hull_meV_per_atom": 28, "cohesive_energy_eV_per_atom": 4.57, "band_gap_eV": 2.41, "gap_is_direct": false, "least_direct_gap_eV": 2.44, "density_g_per_cm3": 5.55, "volume_Å3_per_atom": 13.95, "magnetic_order": "none", "formation_energy_with_spin_orbit_eV_per_atom": -1.869, "band_gap_with_spin_orbit_eV": 2.19, "least_direct_gap_with_spin_orbit_eV": 2.19, "dimensions_of_bonding": 3, "is_polar": false, "nearest_neighbours_Å": {"Te–O": 1.8, "U–O": 1.81, "Na–O": 2.33}, "neighbours": {"Na": "7 O at 2.33 to 2.82 Å [1 more O at 3.08 Å]", "U": "8 O (2 at 1.81, 4 at 2.31 and 2 at 2.71 Å, the nearest two 180° apart) [distorted UO₈ hexagonal bipyramid]", "Te": "6 O at 1.80 to 2.00 Å [TeO₆ octahedron, uneven bonds, angles 77 to 101°]", "O1": "2 Te at 1.99 Å (156° apart) and 1 U at 2.71 Å", "O2": "1 U at 1.81 Å and 3 Na (1 at 2.59 and 2 at 2.75 Å)", "O3": "1 Te at 1.80 Å and 2 Na at 2.33 Å", "O4": "2 Te at 1.94 and 2.00 Å (103° apart) and 1 Na at 2.42 Å", "O5": "1 Te at 1.93 Å, 2 U at 2.31 Å and 1 Na at 2.82 Å"}, "shortest_distances_of_other_pairs_Å": {"Na–U": 3.86, "Na–Na": 3.89, "U–U": 3.89}, "lowest_mixture_of_other_formulas": [{"formula": "Na2UTeO7", "space_group": "Ama2", "share_of_atoms": 0.733, "formation_energy_eV_per_atom": -2.249, "structure_is_from": "the Materials Project"}, {"formula": "TeO3", "space_group": "R-3c", "share_of_atoms": 0.267, "formation_energy_eV_per_atom": -0.932, "structure_is_from": "the Materials Project"}], "energy_above_that_mixture_meV_per_atom": 28}, "structure": {"cell": {"a": 12.559, "b": 3.894, "c": 8.565, "beta": 91.88}, "sites": [["Na", "4i", 0.282, 0, 0.2128], ["U", "2a", 0, 0, 0], ["Te", "4i", 0.4337, 0, 0.6477], ["O", "4i", 0.0486, 0, 0.3109], ["O", "4i", 0.1435, 0, 0.9816], ["O", "4i", 0.2943, 0, 0.693], ["O", "4i", 0.416, 0, 0.422], ["O", "4i", 0.4997, 0, 0.8544]], "relaxed_in": "r²SCAN", "before_relaxation": {"source": "a calculated one from the Open Quantum Materials Database", "space_group": "C2/m", "cell": {"a": 12.322, "b": 3.89, "c": 8.493, "beta": 93.2}, "sites": [["Na", "4i", 0.2836, 0, 0.2062], ["U", "2a", 0, 0, 0], ["Te", "4i", 0.4265, 0, 0.6424], ["O", "4i", 0.0545, 0, 0.3098], ["O", "4i", 0.1469, 0, 0.9783], ["O", "4i", 0.2824, 0, 0.6803], ["O", "4i", 0.4152, 0, 0.4138], ["O", "4i", 0.4943, 0, 0.8544]]}}, "notes_on_the_results": {"notes": ["DFT reaches this structure both by itself and after a learned potential has taken the relaxation's first steps. No distortion of lower symmetry was looked for, except any that an order of spins or orbitals brings, so the crystal may be unstable against one.", "Through its 7 O, Na shares edges with 4 Na, 2 U and 1 Te, and corners with 1 U and 3 Te. Through its 8 O, U shares edges with 4 Na, 2 U and 4 Te, and corners with 2 Na. Through its 6 O, Te shares edges with 1 Na, 2 U and 1 Te, and corners with 3 Na and 2 Te (Te–O–Te 156°).", "No moments survive from a start with parallel spins.", "The band gap is indirect, from the zone-boundary point k = (0.5, 0.5, −0.5) to the zone-boundary point k = (0, 0, 0.5). The least direct gap lies at a point near k = (0.25, 0, −0.28). Here k is in the reciprocal axes of the conventional cell."]}, "run_times": {"relaxation_and_ground_state": ["r²SCAN single point, 3 runs (15 atoms): from 12 s (30 k-points) to 45 s (48 k-points, spin-polarised) on 4 vCPUs (AMD EPYC), summing to 1.7 min.", "r²SCAN single point (15 atoms, 200 k-points): 11 s on 16 vCPUs (AMD EPYC).", "r²SCAN relaxation (15 atoms, 48 k-points, 12 steps): 41 s on 16 vCPUs (AMD EPYC).", "r²SCAN relaxation (15 atoms, 30 k-points, 7 steps): 57 s on 4 vCPUs (AMD EPYC).", "r²SCAN single point with band energies, 2 runs (15 atoms, 48 k-points): 9 s (bands at 65 k-points) and 14 s (bands at 107 k-points) on 16 vCPUs (AMD EPYC).", "r²SCAN single point with band energies (15 atoms, 48 k-points, bands at 11 k-points): 19 s on 4 vCPUs (AMD EPYC).", "r²SCAN+SOC single point with band energies, 2 runs (15 atoms, 30 k-points): 26 s (bands at 13 k-points) and 4.0 min (with a search for the band edges over many further k-points) on 16 vCPUs (AMD EPYC).", "Together these used 1.7 vCPU-hours."]}}